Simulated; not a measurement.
{"material": "amorphous SiO₂/largely crystalline HfO₂ with an oxide layer of 75% Tm and 25% In", "family": "dipole layers between amorphous silica and largely crystalline hafnia", "design": {"dopant": "Tm", "codopant": "In", "share": 25}, "added_cations_1e14_per_cm2": {"In": 1.81, "Tm": 5.44}, "method": "Learned potentials made this structure. NEP89 quenched the two films, and PET-MAD relaxed them, and then, with every mass set to 25 u, melted the middle of the stack at 5000 K, held it at 3200 K for 4.5 ps, cooled it to 1400 K in 9 ps and then to 100 K, and relaxed it. r²SCAN in our DFT code at 500 eV (PAW, Γ point, dipole correction) then relaxed it for up to 12 steps, towards 0.12 eV/Å. Atoms tagged 0 stayed where the potentials put them, and those tagged 2 moved as one body. The undoped stacks' and crystalline oxides' values were calculated beforehand in our DFT code, with the same PAW files. A threshold shift is the vacuum step of a blank, which is the same stack with a layer of HfO₂, less this stack's. The learned potential is poor for open 4f shells, so it melted Lu in place of Tm, and only the DFT relaxation tells the two apart. There Tm is trivalent, with its 4f electrons held in the core, so their levels are left out of the gap.", "check_against_measurements": "This method missed its check: for six elements, differences between mean shifts were 0.32 V off, where 0.25 was allowed and predicting no change gives 0.44. That supports a large change's direction, and not its size. The other quantities are unchecked. No measured shift was compared for In. No measured shift was compared for Tm.", "limits": "There is no silicon channel, gate metal or fixed charge, and the layer was put at the interface by hand. The potentials have no explicit long-range electrostatics. PET-MAD's energies favour large dipoles more than r²SCAN's do, so it probably exaggerates differences between layers. The slab's free faces can set its gap. The melt's height is fixed by an assumed volume for each oxide, which the added thickness mostly repeats.", "note": "This is one small glass. Its step scatters from glass to glass by 0.6 to 1.2 V, depending on the layer, so only the mean of many is a prediction. A state's shares are as our DFT code divides it among the atoms, and another division would give other shares.", "caution": "Some of these results are doubtful; see the notes after them.", "zero_of_the_shifts": "The blank only adds HfO₂ to HfO₂, which should shift nothing, yet its vacuum step lies 0.26 ± 0.05 V from that of the stack with no layer, for an unknown cause. So the zero of these shifts is unsure by about that much, and those from the blank were mostly more negative than the measured ones. This layer's mean shift is negative from the blank and positive from the stack with no layer, so the calculation doesn't show which way it moves a threshold.", "threshold_shift_of_all_cells_V": {"mean": -0.171, "standard_error": 0.075, "cells": 128, "mean_from_the_stack_with_no_layer": 0.094}, "r2SCAN": {"vacuum_step_hafnia_less_silica_eV": -1.566, "slab_gap_eV": 3.892, "highest_filled_state_shares": {"O": 0.95, "Si": 0.03, "Hf": 0.0, "Tm": 0.01, "In": 0.01}, "lowest_empty_state_shares": {"O": 0.49, "Si": 0.0, "Hf": 0.44, "Tm": 0.03, "In": 0.03}, "threshold_shift_V": -0.264, "largest_force_left_eV_per_angstrom": 0.542, "dopants": {"In": {"effective_coordination_number": 5.21, "oxygen_bond_angstrom": 2.121, "share_of_its_oxygens_on_Si": 0.33, "share_of_its_oxygens_on_Hf": 0.44}, "Tm": {"effective_coordination_number": 5.01, "oxygen_bond_angstrom": 2.198, "share_of_its_oxygens_on_Si": 0.55, "share_of_its_oxygens_on_Hf": 0.36}}, "Si_O_Si_bridges": 41, "oxygens_on_one_Si": 14, "O_O_bonds": 0}, "structure_from_the_learned_potentials": {"cell_angstrom": [10.5, 10.5, 29.0], "elements": "O O Si O O Si O O O O Si Si O Si O O Si Si Si O Si O O O Si Si O O O O Si Si O O O O Si O O O O O Si O Si Si O Si O O O O Si O O O O O O O O Si O Si Si Si O O Si O O O O O Hf O O O O O O Hf Hf Hf Hf O Hf Hf O O O O O O O Hf O Hf O O O O O O Hf O Hf Hf O O Hf O Hf O O O O O Hf Hf Hf O O Hf O O O Hf O O O Hf Hf O O Hf O O O O Hf Hf O O O O Tm O O Tm Tm O In Tm O O Tm O O O O In O Tm", "tags": "10011100110111100111001010010100011010000001010000110001011001111111010121122121211112211111222221211221122211222122111111112222111221221211222211111111111111111111", "positions_angstrom": [[0.394, 5.912, 12.014], [4.109, 6.675, 7.308], [1.584, 4.051, 7.832], [9.37, 0.066, 11.839], [6.647, 3.925, 10.859], [1.689, 6.956, 12.043], [2.352, 7.379, 5.555], [8.678, 5.124, 7.449], [2.617, 1.805, 9.633], [8.825, 3.324, 9.522], [1.629, 8.667, 6.276], [9.386, 6.548, 11.782], [1.409, 8.041, 13.202], [1.64, 8.823, 9.484], [4.801, 1.756, 12.862], [1.655, 8.47, 7.902], [7.398, 9.168, 8.365], [2.442, 7.73, 18.04], [8.121, 0.155, 12.878], [2.203, 3.192, 11.757], [3.836, 0.393, 6.134], [2.869, 3.189, 7.364], [1.899, 6.357, 18.776], [0.127, 3.354, 7.668], [4.57, 5.923, 12.682], [7.943, 5.652, 6.085], [7.91, 9.407, 5.265], [0.266, 9.667, 9.758], [6.96, 10.434, 7.445], [1.773, 7.58, 10.527], [5.672, 6.67, 7.728], [6.789, 10.482, 5.824], [5.194, 10.15, 5.584], [2.94, 9.726, 9.729], [1.192, 0.024, 16.087], [5.534, 3.272, 6.49], [9.414, 9.503, 10.616], [0.074, 8.82, 5.788], [6.182, 8.06, 8.424], [6.534, 6.389, 6.397], [7.602, 4.289, 5.212], [2.514, 9.981, 5.882], [3.943, 3.288, 6.134], [4.928, 0.732, 10.322], [9.007, 8.393, 5.991], [5.31, 0.513, 11.902], [3.984, 0.674, 7.739], [2.973, 6.073, 6.302], [8.116, 2.613, 7.115], [3.692, 1.853, 5.38], [7.823, 9.176, 13.456], [1.738, 4.292, 9.42], [9.042, 3.619, 7.963], [3.614, 4.779, 5.48], [7.008, 1.477, 5.179], [5.227, 6.08, 11.183], [8.846, 6.849, 5.438], [2.942, 5.988, 12.434], [8.622, 5.679, 10.65], [8.65, 8.45, 7.589], [5.913, 5.393, 8.696], [3.645, 0.613, 9.327], [8.719, 3.527, 12.223], [8.286, 4.11, 10.795], [2.684, 3.291, 10.272], [5.452, 4.849, 10.16], [9.456, 8.032, 11.249], [4.211, 3.856, 10.079], [7.038, 2.917, 5.949], [8.018, 9.641, 9.775], [1.665, 5.462, 7.054], [5.04, 9.59, 12.504], [0.436, 6.037, 23.814], [3.826, 4.088, 18.01], [10.282, 2.716, 18.448], [8.077, 7.779, 21.805], [5.356, 0.783, 22.0], [0.996, 3.131, 14.185], [8.121, 2.527, 23.76], [4.164, 9.543, 20.183], [0.431, 2.538, 23.819], [7.69, 0.524, 19.799], [8.52, 7.809, 19.643], [1.275, 2.164, 15.823], [0.335, 5.694, 17.477], [0.429, 9.54, 23.821], [6.829, 4.278, 23.387], [5.2, 7.772, 19.602], [9.36, 9.62, 20.164], [7.108, 7.116, 15.744], [9.747, 5.899, 15.763], [0.984, 3.993, 19.364], [8.077, 4.276, 21.802], [8.121, 9.524, 23.766], [5.356, 4.283, 21.997], [1.579, 7.789, 23.392], [0.106, 0.785, 22.003], [2.922, 0.548, 19.546], [2.826, 7.794, 21.805], [4.24, 6.061, 20.205], [9.779, 2.117, 16.447], [8.076, 0.775, 21.807], [5.356, 7.786, 21.999], [9.064, 2.67, 20.049], [2.867, 4.554, 19.617], [0.104, 7.788, 22.005], [4.241, 2.534, 22.286], [6.827, 7.779, 23.39], [8.256, 1.265, 14.075], [1.05, 3.916, 16.876], [1.577, 0.788, 23.395], [8.126, 6.023, 23.76], [9.492, 2.532, 22.289], [3.244, 2.016, 15.365], [5.68, 2.531, 23.814], [2.872, 9.54, 23.765], [8.776, 6.367, 13.252], [3.731, 2.488, 20.073], [7.867, 4.525, 19.681], [5.236, 2.724, 18.294], [8.038, 0.861, 16.081], [4.055, 7.783, 18.006], [1.86, 9.174, 18.587], [10.493, 9.858, 17.704], [2.827, 4.286, 21.801], [2.877, 6.038, 23.755], [2.874, 2.541, 23.763], [9.494, 6.032, 22.288], [9.806, 7.837, 18.075], [1.038, 1.115, 18.657], [1.666, 7.45, 16.593], [9.49, 9.535, 22.292], [6.826, 0.778, 23.392], [4.065, 0.936, 18.0], [5.683, 6.032, 23.811], [4.244, 6.035, 22.283], [9.262, 5.987, 20.203], [0.106, 4.283, 22.003], [9.135, 4.595, 18.028], [6.491, 10.128, 15.658], [1.582, 4.286, 23.39], [4.24, 9.535, 22.29], [5.679, 9.531, 23.818], [2.827, 0.792, 21.808], [4.923, 4.4, 13.216], [8.79, 0.649, 18.137], [7.553, 5.193, 16.402], [6.294, 1.962, 16.683], [9.244, 9.655, 16.076], [8.788, 7.823, 14.927], [3.235, 3.105, 13.467], [6.938, 0.894, 11.994], [4.657, 0.599, 16.01], [9.731, 4.429, 13.959], [6.894, 6.575, 19.383], [6.582, 4.289, 18.161], [6.727, 3.021, 13.127], [6.84, 9.195, 19.472], [6.503, 2.101, 19.715], [7.774, 3.966, 14.745], [3.95, 9.37, 15.188], [5.772, 8.682, 14.277], [5.015, 6.906, 13.804], [2.041, 8.852, 15.008]]}, "structure_after_r2SCAN": {"cell_angstrom": [10.5, 10.5, 29.0], "elements": "O O Si O O Si O O O O Si Si O Si O O Si Si Si O Si O O O Si Si O O O O Si Si O O O O Si O O O O O Si O Si Si O Si O O O O Si O O O O O O O O Si O Si Si Si O O Si O O O O O Hf O O O O O O Hf Hf Hf Hf O Hf Hf O O O O O O O Hf O Hf O O O O O O Hf O Hf Hf O O Hf O Hf O O O O O Hf Hf Hf O O Hf O O O Hf O O O Hf Hf O O Hf O O O O Hf Hf O O O O Tm O O Tm Tm O In Tm O O Tm O O O O In O Tm", "tags": "10011100110111100111001010010100011010000001010000110001011001111111010121122121211112211111222221211221122211222122111111112222111221221211222211111111111111111111", "positions_angstrom": [[0.302, 6.048, 12.076], [4.109, 6.675, 7.308], [1.584, 4.051, 7.832], [9.287, 0.302, 11.741], [6.63, 4.112, 10.876], [1.632, 7.018, 12.015], [2.352, 7.379, 5.555], [8.678, 5.124, 7.449], [2.506, 1.859, 9.528], [8.814, 3.495, 9.557], [1.629, 8.667, 6.276], [9.315, 6.72, 11.868], [1.464, 8.175, 13.11], [1.614, 8.861, 9.472], [4.725, 2.178, 12.789], [1.655, 8.47, 7.902], [7.398, 9.168, 8.365], [2.032, 8.364, 17.837], [8.009, 0.442, 12.751], [2.097, 3.088, 11.73], [3.836, 0.393, 6.134], [2.869, 3.189, 7.364], [1.499, 6.959, 18.527], [0.127, 3.354, 7.668], [4.49, 6.201, 12.604], [7.943, 5.652, 6.085], [7.91, 9.407, 5.265], [0.235, 9.703, 9.748], [6.96, 10.434, 7.445], [1.748, 7.594, 10.487], [5.672, 6.67, 7.728], [6.789, 10.482, 5.824], [5.194, 10.15, 5.584], [2.895, 9.789, 9.739], [1.026, 0.629, 15.906], [5.534, 3.272, 6.49], [9.384, 9.622, 10.623], [0.074, 8.82, 5.788], [6.182, 8.06, 8.424], [6.534, 6.389, 6.397], [7.602, 4.289, 5.212], [2.514, 9.981, 5.882], [3.943, 3.288, 6.134], [4.812, 0.951, 10.3], [9.007, 8.393, 5.991], [5.163, 0.872, 11.888], [3.984, 0.674, 7.739], [2.973, 6.073, 6.302], [8.116, 2.613, 7.115], [3.692, 1.853, 5.38], [7.678, 9.486, 13.357], [1.734, 4.345, 9.412], [9.042, 3.619, 7.963], [3.614, 4.779, 5.48], [7.008, 1.477, 5.179], [5.11, 6.243, 11.083], [8.846, 6.849, 5.438], [2.848, 5.948, 12.388], [8.562, 5.919, 10.669], [8.65, 8.45, 7.589], [5.913, 5.393, 8.696], [3.569, 0.682, 9.303], [8.671, 3.876, 12.302], [8.278, 4.333, 10.81], [2.619, 3.295, 10.269], [5.381, 4.936, 10.162], [9.456, 8.232, 11.418], [4.156, 3.905, 10.183], [7.038, 2.917, 5.949], [7.991, 9.655, 9.777], [1.665, 5.462, 7.054], [4.775, 10.02, 12.579], [0.006, 6.602, 23.608], [3.273, 4.521, 17.797], [9.866, 3.227, 18.229], [7.646, 8.343, 21.6], [4.925, 1.348, 21.795], [0.981, 3.641, 14.198], [7.69, 3.091, 23.554], [3.779, 10.093, 20.006], [0.0, 3.102, 23.613], [7.364, 1.179, 19.57], [8.087, 8.398, 19.445], [1.226, 2.755, 15.878], [-0.306, 6.217, 17.708], [-0.002, 10.105, 23.615], [6.398, 4.843, 23.181], [4.797, 8.344, 19.406], [8.916, 10.209, 19.987], [6.757, 7.636, 15.54], [9.236, 6.324, 15.895], [0.465, 4.698, 19.187], [7.646, 4.84, 21.596], [7.69, 10.088, 23.56], [4.925, 4.848, 21.791], [1.148, 8.353, 23.186], [-0.325, 1.35, 21.797], [2.538, 1.076, 19.381], [2.396, 8.359, 21.599], [3.803, 6.62, 19.991], [9.613, 2.587, 16.182], [7.646, 1.34, 21.601], [4.925, 8.351, 21.793], [8.732, 3.111, 19.922], [2.41, 5.154, 19.401], [-0.327, 8.352, 21.799], [3.81, 3.098, 22.08], [6.396, 8.343, 23.184], [8.19, 1.614, 13.883], [0.521, 4.518, 16.781], [1.146, 1.353, 23.189], [7.695, 6.587, 23.554], [9.061, 3.097, 22.083], [3.161, 2.553, 15.311], [5.249, 3.096, 23.608], [2.441, 10.104, 23.559], [8.681, 6.591, 13.339], [3.38, 3.059, 19.907], [7.312, 4.965, 19.5], [4.796, 3.268, 18.195], [7.815, 1.48, 15.886], [3.646, 8.342, 17.827], [1.491, 9.77, 18.542], [10.274, 10.437, 17.412], [2.397, 4.851, 21.595], [2.446, 6.603, 23.55], [2.444, 3.106, 23.557], [9.063, 6.597, 22.082], [9.41, 8.357, 17.906], [0.785, 1.76, 18.373], [1.212, 8.367, 16.412], [9.059, 10.1, 22.086], [6.395, 1.343, 23.186], [3.747, 1.434, 17.892], [5.253, 6.596, 23.605], [3.813, 6.6, 22.077], [8.865, 6.518, 19.907], [-0.325, 4.848, 21.797], [8.527, 4.885, 17.891], [6.313, 10.727, 15.388], [1.151, 4.85, 23.184], [3.809, 10.1, 22.084], [5.248, 10.096, 23.612], [2.396, 1.357, 21.602], [4.976, 4.794, 13.278], [8.559, 1.266, 17.949], [7.044, 5.641, 16.238], [6.066, 2.392, 16.794], [8.987, 10.21, 15.901], [8.604, 8.234, 14.924], [3.093, 3.6, 13.369], [6.81, 1.169, 11.894], [4.487, 1.06, 15.918], [9.548, 4.685, 14.232], [6.474, 7.154, 19.228], [5.963, 4.942, 18.0], [6.636, 3.3, 13.069], [6.446, 9.844, 19.238], [6.237, 2.917, 19.61], [7.546, 4.093, 14.875], [3.805, 9.744, 15.287], [5.586, 9.05, 14.258], [4.648, 7.408, 13.56], [1.902, 9.476, 14.709]]}, "notes_on_the_results": {"known_limit": "Where our DFT code holds a lanthanide's 4f shell in the core, it uses pslibrary's PAW files with an added f projector. That projector was set by agreement with VASP, so a repeat in VASP isn't wholly independent. "}, "run_times": ["melt and quench of 2 cells with the learned potential PET-MAD, 64 runs (164 atoms): 2,062 to 6,628 s each on 4 vCPUs (AMD EPYC, Intel Xeon).", "r²SCAN relaxation in our DFT code, 128 runs (164 atoms): 166 to 1,168 s each on 16 vCPUs (AMD EPYC, Intel Xeon).", "HSE06 single point in our DFT code, 4 runs (164 atoms): 522 to 1,091 s each on 16 vCPUs (AMD EPYC, Intel Xeon)."]}